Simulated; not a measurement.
{"formula": "Pd6Ag5Ga", "space_group": "Immm", "property": "plasma frequency and Fermi velocity", "method": {"name": "r²SCAN", "program": "The DFT code and BoltzTraP2 26.3.1", "known_error": "In our tests on 28 metals, its plasma frequencies missed the measured ones by 13% in the median and were mostly too high, most of all in the magnets Fe and FeSn, at 1.7 and 2.6 times the measured."}, "notes": ["BoltzTraP2 interpolated the bands from 454 irreducible k-points. The sums over the Fermi surface are at 300 K, without spin–orbit coupling. The plasma frequency is Drude's, unscreened. All electrons are taken to have one mean free path λ, which isn't calculated. Correlations that make electrons heavier are left out."], "values": {"plasma_frequency_eV": 5.36, "rms_fermi_velocity_1e5_m_per_s": 8.73, "resistivity_times_mean_free_path_1e-16_ohm_m2": 15.6, "lowest_plasma_frequency_eV": 5.18, "highest_plasma_frequency_eV": 5.52, "resistivity_times_mean_free_path_along_best_axis_1e-16_ohm_m2": 13.9, "resistivity_times_mean_free_path_along_worst_axis_1e-16_ohm_m2": 16.9}, "structure": {"cell": {"a": 4.367, "b": 6.731, "c": 12.912}, "sites": [["Pd", "4g", 0, 0.2835, 0], ["Pd", "8l", 0, 0.2296, 0.3433], ["Ag", "2b", 0, 0.5, 0.5], ["Ag", "4i", 0, 0, 0.1595], ["Ag", "4j", 0.5, 0, 0.3152], ["Ga", "2c", 0.5, 0.5, 0]], "relaxed_in": "r²SCAN", "starting_structure": "a calculated one from the Alexandria database"}, "ground_state": {"method": "r²SCAN", "program": "dft", "energy_above_hull_meV_per_atom": 6, "magnetic_order": "none"}, "notes_on_the_results": {"notes": ["The plasma frequency is 5.52 eV along b, 5.38 along c and 5.18 along a, with a root mean square of 5.36. On their own k-mesh, these sums have 0.23 states per eV and atom at the Fermi level.", "The resistivity times λ is 13.9 × 10⁻¹⁶ Ω m² along b, 16.3 along c and 16.9 along a, with a harmonic mean of 15.6."]}, "run_times": {"this_property": ["r²SCAN single point with band energies, 5 runs (12 atoms, 243 k-points): from 12 s (bands at 77 k-points) to 34 s (bands at 320 k-points) on 16 vCPUs (AMD EPYC), summing to 1.9 min.", "BoltzTraP2, band interpolation and Boltzmann transport, 3 runs (12 atoms, 4 bands): from 10 s (77 irreducible k-points) to 12 s (454 irreducible k-points) on 4 vCPUs (Intel Xeon), summing to 34 s.", "Together these used 33 vCPU-minutes."]}}